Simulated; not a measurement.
{"formula": "Rh6Ir2Pt", "space_group": "C2/m", "property": "relaxed structure and formation energy", "method": {"name": "r²SCAN", "program": "dft", "known_error": "On alloys and other crystals with few anions or none in our tests, it missed measured formation enthalpies by 0.05 eV per atom and volumes by 1.5% on average. Its competing phases and elements may have used any of our builds. Put on one zero, their energies agreed within 0.13 meV per atom in nine of ten, but about one magnetic run in fifty ended in another state."}, "notes": ["A learned potential took the relaxation's first steps, and DFT finished it. No distortion of lower symmetry was looked for, except any that an order of spins or orbitals brings, so the crystal may be unstable against one.", "The values with spin–orbit coupling rest on a further run, with no atom moved. All the others leave it out.", "The hull is built from a list of measured and predicted phases of these elements, in the same method. Most of those were relaxed by a learned potential and then loosely by DFT, which in a few left the potential's cell as it was.", "In our tests the cohesive energies of 22 transition metals missed by 0.4 eV per atom on average, and a compound carries its elements' errors in proportion.", "The states at the Fermi level are averaged over about 0.1 eV.", "A label such as Rh1 counts that element's sites, in the structure's order.", "The formation energy is relative to fcc Rh, fcc Ir and fcc Pt.", "Our list of phases has no other structure of this formula, so none was compared."], "values": {"formation_energy_eV_per_atom": -0.03, "energy_above_hull_meV_per_atom": 3, "cohesive_energy_eV_per_atom": 5.87, "band_gap_eV": 0.0, "states_at_fermi_level_per_eV_per_atom": 1.19, "unenhanced_sommerfeld_coefficient_mJ_per_K2_per_mol_of_atoms": 2.81, "density_g_per_cm3": 15.79, "volume_Å3_per_atom": 13.98, "magnetic_order": "none", "formation_energy_with_spin_orbit_eV_per_atom": -0.039, "band_gap_with_spin_orbit_eV": 0.0, "states_at_fermi_level_with_spin_orbit_per_eV_per_atom": 1.18, "dimensions_of_bonding": 3, "is_polar": false, "nearest_neighbours_Å": {"Rh–Rh": 2.66, "Rh–Ir": 2.68, "Rh–Pt": 2.71}, "neighbours": {"Rh1": "6 Rh (1 at 2.66, 1 at 2.69 and 4 at 2.71 Å), 5 Ir (3 at 2.69 and 2 at 2.70 Å) and 1 Pt at 2.73 Å [cuboctahedron]", "Rh2": "3 Ir (2 at 2.68 and 1 at 2.69 Å), 7 Rh at 2.69 to 2.74 Å and 2 Pt at 2.73 Å [cuboctahedron]", "Rh3": "1 Ir at 2.69 Å, 8 Rh at 2.69 to 2.74 Å and 3 Pt at 2.71 Å [cuboctahedron]", "Ir": "9 Rh (2 at 2.68, 5 at 2.69 and 2 at 2.70 Å) and 3 Ir (2 at 2.70 and 1 at 2.71 Å) [cuboctahedron]", "Pt": "12 Rh (6 at 2.71 and 6 at 2.73 Å) [cuboctahedron]"}, "shortest_distances_of_other_pairs_Å": {"Pt–Pt": 3.82, "Ir–Pt": 3.83}, "lowest_mixture_of_other_formulas": [{"formula": "Rh6IrPt", "space_group": "P4/mmm", "share_of_atoms": 0.444, "formation_energy_eV_per_atom": -0.029, "structure_is_from": "OQMD"}, {"formula": "Rh2Ir", "space_group": "Immm", "share_of_atoms": 0.333, "formation_energy_eV_per_atom": -0.025, "structure_is_from": "Alexandria"}, {"formula": "Rh2IrPt", "space_group": "P4/mmm", "share_of_atoms": 0.222, "formation_energy_eV_per_atom": -0.05, "structure_is_from": "our own calculations"}], "energy_above_that_mixture_meV_per_atom": 3}, "structure": {"cell": {"a": 8.548, "b": 3.824, "c": 8.114, "beta": 108.36}, "sites": [["Rh", "4i", 0.0018, 0, 0.3366], ["Rh", "4i", 0.3295, 0, 0.7744], ["Rh", "4i", 0.3338, 0, 0.1134], ["Ir", "4i", 0.3332, 0, 0.4446], ["Pt", "2a", 0, 0, 0]], "relaxed_in": "r²SCAN", "before_relaxation": {"source": "a calculated one from the Alexandria database", "space_group": "C2/m", "cell": {"a": 8.626, "b": 3.86, "c": 8.2, "beta": 108.37}, "sites": [["Rh", "4i", 0.0019, 0, 0.3368], ["Rh", "4i", 0.3295, 0, 0.7742], ["Rh", "4i", 0.3337, 0, 0.1134], ["Ir", "4i", 0.3331, 0, 0.4449], ["Pt", "2a", 0, 0, 0]]}}, "notes_on_the_results": {"notes": ["The relaxed crystal is itself among the listed phases, one from Alexandria.", "No lower state came from starting with parallel or opposed spins."]}, "run_times": {"relaxation_and_ground_state": ["The learned potential PET-MAD, first guess at the structure, which DFT may not use (9 atoms): 11 s on 4 vCPUs (AMD EPYC).", "r²SCAN single point, 18 runs (9 atoms): from 14 s (320 k-points, light settings) to 59 s (240 k-points, spin-polarised, light settings) on 4 vCPUs, summing to 7.7 min.", "r²SCAN single point, 3 runs: from 11 s (9 atoms, 768 k-points) to 22 s (18 atoms, 160 k-points, spin-polarised, light settings) on 16 vCPUs (AMD EPYC), summing to 54 s.", "r²SCAN relaxation, 2 runs (9 atoms): 12 s (300 k-points, 5 steps) and 20 s (768 k-points, 4 steps) on 16 vCPUs (AMD EPYC).", "r²SCAN single point with band energies (9 atoms, 384 k-points, bands at 548 k-points): 19 s on 16 vCPUs (AMD EPYC).", "r²SCAN single point with density of states (9 atoms, 144 k-points, 1,152-point k-mesh for the density of states): 14 s on 16 vCPUs (AMD EPYC).", "r²SCAN+SOC single point with density of states (9 atoms, 144 k-points, 1,152-point k-mesh for the density of states): 40 s on 16 vCPUs (AMD EPYC).", "Together these used 74 vCPU-minutes."]}}